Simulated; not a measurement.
{"formula": "ZrTa2Ru3", "space_group": "P4/mmm", "property": "plasma frequency and Fermi velocity", "method": {"name": "r²SCAN", "program": "The DFT code and BoltzTraP2 26.3.1", "known_error": "In our tests on 28 metals, its plasma frequencies missed the measured ones by 13% in the median and were mostly too high, most of all in the magnets Fe and FeSn, at 1.7 and 2.6 times the measured."}, "notes": ["BoltzTraP2 interpolated the bands from 1771 irreducible k-points. The sums over the Fermi surface are at 300 K, without spin–orbit coupling. The plasma frequency is Drude's, unscreened. All electrons are taken to have one mean free path λ, which isn't calculated. Correlations that make electrons heavier are left out.", "These are the figures of the magnetic order that is given, and can change much with that order."], "caution": "The crystal's structure or ground state is in some doubt; see the notes after the results.", "structure": {"cell": {"a": 3.115, "c": 10.144}, "sites": [["Zr", "1a", 0, 0, 0], ["Ta", "2g", 0, 0, 0.3368], ["Ru", "1d", 0.5, 0.5, 0.5], ["Ru", "2h", 0.5, 0.5, 0.1914]], "relaxed_in": "r²SCAN", "starting_structure": "a calculated one from the Alexandria database"}, "values": {"plasma_frequency_eV": 3.86, "rms_fermi_velocity_1e5_m_per_s": 3.65, "resistivity_times_mean_free_path_1e-16_ohm_m2": 14.2, "lowest_plasma_frequency_eV": 2.83, "highest_plasma_frequency_eV": 4.29, "resistivity_times_mean_free_path_along_best_axis_1e-16_ohm_m2": 11.9, "resistivity_times_mean_free_path_along_worst_axis_1e-16_ohm_m2": 23.2}, "ground_state": {"method": "r²SCAN", "program": "dft", "energy_above_hull_meV_per_atom": 46, "magnetic_order": "antiferromagnetic"}, "notes_on_the_results": {"notes": ["The plasma frequency is 4.29 eV in the ab plane and 2.83 along c, with a root mean square of 3.86. On their own k-mesh, these sums have 0.70 states per eV and atom at the Fermi level.", "The resistivity times λ is 11.9 × 10⁻¹⁶ Ω m² in the ab plane and 23.2 along c, with a harmonic mean of 14.2.", "The remaining notes are on the crystal's structure and ground state.", "Only some starts reach its moments, and DFT often gives such a metal moments that the real one lacks, so this one's may not be real."]}, "run_times": {"this_property": ["r²SCAN single point with band energies, 13 runs (12 atoms, 484 k-points, spin-polarised): from 22 s (bands at 63 k-points) to 49 s (bands at 442 k-points) on 16 vCPUs, summing to 8.4 min.", "BoltzTraP2, band interpolation and Boltzmann transport, 5 runs (12 atoms): from 5 s (28 bands, 63 irreducible k-points) to 35 s (32 bands, 1,771 irreducible k-points) on 4 vCPUs (AMD EPYC), summing to 77 s.", "Together these used 2.3 vCPU-hours."]}}